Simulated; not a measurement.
{"formula": "CaFe3F9", "space_group": "P2_1/m", "property": "effective masses", "method": {"name": "r²SCAN+U without spin–orbit coupling or phonons, as the bare bands' conductivity masses, averaged over each edge's carriers at 300 K", "program": "The DFT code and BoltzTraP2 26.3.1"}, "notes": ["A carrier's mass is the harmonic mean over directions.", "The distance to the next band is the least at one k-point, among the states within 0.1 eV of the edge.", "The moments are held in their order, which a real crystal may have lost at 300 K. Another order, even of nearly the same energy, can halve or double a heavy mass.", "Values are capped at 50 mₑ. A heavier mass is only rough, and the interpolation's noise can make it far too light.", "These masses can depend strongly on the U, and with the same U two codes differed by a quarter in one of our tests. Real carriers in such a crystal may hop as small polarons, which are left out.", "Coordinates of k are in the reciprocal axes of the conventional cell.", "The remaining notes are on the crystal's structure and ground state.", "In our tests on five chlorides and bromides, the gap in r²SCAN with a U was up to 1.5 eV too narrow. We have tested no fluoride, whose gap may be several eV too narrow.", "r²SCAN+U can choose the wrong magnetic order, or give one to a crystal that really has none."], "caution": "Some of these results are doubtful; see the notes after them.", "structure": {"cell": {"a": 5.418, "b": 7.472, "c": 8.235, "beta": 94.02}, "sites": [["Ca", "2e", 0.0333, 0.25, 0.4271], ["Fe", "2a", 0, 0, 0], ["Fe", "4f", 0.4662, 0.0071, 0.6952], ["F", "2e", 0.0962, 0.25, 0.9738], ["F", "2e", 0.3123, 0.25, 0.649], ["F", "2e", 0.4016, 0.25, 0.3067], ["F", "4f", 0.1255, 0.5629, 0.789], ["F", "4f", 0.2481, 0.5481, 0.4738], ["F", "4f", 0.3149, 0.5509, 0.1076]], "relaxed_in": "r²SCAN+U (U = 2.5 eV on Fe)", "starting_structure": "a calculated one from the Alexandria database"}, "values": {"electron_mass_mₑ": "over 50", "electron_masses_by_direction_mₑ": {"along b": "over 50", "at 13° from [10−1]": "over 50", "at 10° from [101]": "over 50"}, "electron_density_of_states_mass_mₑ": 31, "effective_density_of_conduction_states_at_300_K_per_cm3": 4.4e+21, "conduction_bottom_at": "zone-boundary point k = (0, 0.5, 0.5)", "distance_to_the_next_conduction_band_of_its_spin_eV": 0.06, "hole_mass_mₑ": "over 50", "hole_masses_by_direction_mₑ": {"at 22° from [10−1]": 47, "along [101]": "over 50", "along b": "over 50"}, "hole_density_of_states_mass_mₑ": 23, "effective_density_of_valence_states_at_300_K_per_cm3": 2.8e+21, "valence_top_at": "Γ", "distance_to_the_next_valence_band_of_its_spin_eV": 0.0}, "ground_state": {"method": "r²SCAN+U", "program": "dft", "energy_above_hull_meV_per_atom": 22, "magnetic_order": "antiferromagnetic"}, "notes_on_the_results": {"notes": ["Electrons, whose edge lies at the zone-boundary point k = (0, 0.5, 0.5): 110 mₑ along b, 2300 at 13° from [10−1] and 2900 at 10° from [101], with a harmonic mean of 310. Their density-of-states mass, with all bands and valleys, is 31.4 mₑ. At the edge's own wavevector, the next band of its spin lies 0.08 eV higher. Among the states within 0.1 eV of the edge, that vertical distance falls to about 0.06 eV.", "Holes, whose edge lies at Γ: 46.9 mₑ at 22° from [10−1], 79 along [101] and 340 along b, with a harmonic mean of 81. Their density-of-states mass, with all bands and valleys, is 23.2 mₑ. At the edge's own wavevector, the next band of its spin lies 0.06 eV lower. Among the states within 0.1 eV of the edge, that vertical distance falls to zero.", "HSE06 puts the conduction bottom at zone-boundary point k = (0.5, 0.5, −0.5), so the electrons' masses may differ from these."], "on_the_method": {"known_error": "We have no test on magnets or on bands as narrow as its electrons' and holes', whose masses depend strongly on the functional and the U, and whose real carriers often hop as small polarons."}}, "run_times": {"this_property": ["r²SCAN+U single point with band energies, 4 runs (26 atoms, 126 k-points, spin-polarised): from 43 s (bands at 40 k-points) to 1.9 min (bands at 320 k-points) on 16 vCPUs (AMD EPYC), summing to 5.3 min.", "BoltzTraP2, band interpolation and Boltzmann transport (26 atoms, 10 bands, 82 irreducible k-points): 5 s on 4 vCPUs (AMD EPYC).", "Together these used 85 vCPU-minutes."]}}